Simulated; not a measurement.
{"formula": "KNa2In3I6", "space_group": "C2/m", "property": "orbital make-up of the electronic states", "method": {"name": "r²SCAN+rVV10, with Löwdin's projections of the states", "program": "our DFT code", "known_error": "In our tests on 61 crystals, our DFT code and VASP agreed within 0.05 eV on a centre and 1 point on a share nine times in ten, but another choice of orbitals often changes a share by 10 to 60% of itself, and typically moves a centre by 0.1 eV, or by 0.3 for an early metal's d and 0.7 for a metal's p."}, "notes": ["Our DFT code projects the states on free atoms' orbitals, made orthogonal by Löwdin's method, and our own script averages over energy, so counts and shares are approximate.", "A shell's centre is the mean energy of the middle 80% of its filled states, over all its element's atoms, and its marks are the means around their 10% and 90% points. Its count includes its share of the bonds, so a formally empty shell has one too.", "Energies are from the valence-band top, and states are counted down to −17 eV. A shell may have gaps between its marks, so its centre is a mean and needn't be a level. Weight in a distant band can pull a mark far out, and the centre too.", "The shares of the highest filled and the lowest empty state are means over any states that are degenerate with them. Those within 0.3 eV can differ, since a flatter band nearby can outweigh that state.", "The rest of the states lies in shells that aren't named, such as most elements' outer s, or in no orbital, as between the atoms. Most metals' empty p shells aren't projected on, so their neighbours' counts and shares take in part of that weight.", "These states are calculated without spin–orbit coupling, which would split I 5p and In 5p.", "The remaining notes are on the crystal's structure and ground state.", "The gap of a halide in r²SCAN+rVV10 is typically 25 to 35% too narrow, by our tests."], "values": {"filled_shells": {"K 3p": {"electrons_per_atom": 6.0, "centre_eV": -13.64, "lower_mark_eV": -13.7, "upper_mark_eV": -13.5}, "In 5s": {"electrons_per_atom": 2.0, "centre_eV": -2.91, "lower_mark_eV": -4.5, "upper_mark_eV": -0.4}, "In 5p": {"electrons_per_atom": 1.0, "centre_eV": null, "lower_mark_eV": null, "upper_mark_eV": -1.9}, "I 5p": {"electrons_per_atom": 5.5, "centre_eV": -2.19, "lower_mark_eV": -3.5, "upper_mark_eV": -1.1}}, "shares_within_0.3_eV_of_the_valence_band_top_percent": {"I 5p": 59, "In 5s": 37, "the rest": 3}, "shares_within_0.3_eV_of_the_conduction_band_bottom_percent": {"In 5p": 69, "I 5p": 10, "the rest": 20}, "shares_of_the_highest_filled_state_percent": {"I 5p": 62, "In 5s": 36, "the rest": 2}, "shares_of_the_lowest_empty_state_percent": {"In 5p": 72, "I 5p": 12, "the rest": 16}}, "structure": {"cell": {"a": 20.952, "b": 4.742, "c": 9.688, "beta": 104.34}, "sites": [["K", "2a", 0, 0, 0], ["Na", "4i", 0.3291, 0, 0.6636], ["In", "2c", 0, 0, 0.5], ["In", "4i", 0.3359, 0, 0.1733], ["I", "4i", 0.1726, 0, 0.1025], ["I", "4i", 0.1724, 0, 0.5711], ["I", "4i", 0.4855, 0, 0.7424]], "relaxed_in": "r²SCAN+rVV10", "starting_structure": "a calculated one from the Alexandria database"}, "ground_state": {"method": "r²SCAN+rVV10", "program": "our DFT code", "energy_above_hull_meV_per_atom": 49, "magnetic_order": "none"}, "notes_on_the_results": {"notes": ["Part of In 5p lies far down, among the s bands, which pull its lower mark down to −12.3 eV, and can pull its centre too, which comes out at −3.80 eV, so neither is given as a value.", "The highest energy at which K 3p holds most of the states is −13.55 eV, and the next band begins 0.95 eV above that."]}, "run_times": {"this_property": ["Our DFT code, r²SCAN+rVV10 single point with density of states (12 atoms, 108 k-points, 864-point k-mesh for the density of states): 2.4 min on 16 vCPUs (Intel Xeon)."]}}